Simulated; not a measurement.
{"property": "capture of carriers at a defect's level", "host": "monoclinic HfO₂", "formula": "HfO2", "space_group": "P2_1/c", "defect": "Mg on a site of Hf next to Ti on a site of Hf", "symbol": "Mg_Hf–Ti_Hf", "level": "(-2/-3)", "series": ["Capture at the levels of Mg_Hf–Ti_Hf in monoclinic HfO₂", "Capture at the (-2/-3) level of Mg_Hf in monoclinic HfO₂, alone and with a neighbouring defect", "Capture at the (-2/-3) level of Ti_Hf in monoclinic HfO₂, alone and with a neighbouring defect"], "method": "Every value is calculated by DFT, and not measured, in our plane-wave PAW DFT code. Each is under its method's name: the screened hybrid HSE06; DD-r²SCAN, which is r²SCAN with a share of 1/ε∞ = 0.22 of unscreened exact exchange; the middle-range hybrid HISS; or plain r²SCAN, whose gap is too narrow. The cell has 144 sites, on r²SCAN's lattice, with one mean-value k-point and smooth cutoffs centred on 510 eV (HSE06 and HISS) and 540 eV (DD-r²SCAN and r²SCAN). Each charge's start came from a search of many sites, shapes and spins in r²SCAN and HSE06, on an earlier build. HSE06 relaxed those starts. To find two states that a downhill path joins, one charge's structure is then given the other charge and relaxed. Each method relaxed both states at those spins, and followed each along the line through the minima, with closed shells kept unpolarised. Lower electronic states were searched for at both minima's structures, and not at the other points. The points take a looser SCF tolerance than the default, which moved a test's energy by under 0.2 meV. Where the carrier leaves its orbital on the defect, the difference of the two curves is extended as a straight line. Levels have Kumagai and Oba's correction (Phys. Rev. B 89, 195205), and count from that method's own band edges. The ions beyond the cell are added, as a second vibration that a point charge displaces, to the relaxation energies, Huang–Rhys factors, light, barriers and cross-sections. Cross-sections follow Alkauskas, Yan and Van de Walle (Phys. Rev. B 90, 075202), on each method's anharmonic curves. All take HSE06's electron–phonon coupling with the bands within 26 meV of the edge, uncorrected for the cell's charge, and a point charge's Sommerfeld factor at HSE06's harmonic mean mass. That analysis is by our own code. There is no spin–orbit coupling, dispersion term, vibrational entropy or narrowing of the gap by vibrations.", "lab_check": {"result": "This kind missed most of the marks that were set before it was compared with measurements. Only its levels passed. The figures are HSE06's, mostly for Si, Ge and GaN, and no gate oxide or silicon nitride was checked.", "levels": "Passed in HSE06 and DD-r²SCAN, and missed in the other two. 55 of 57 were found, and missed by 0.13 eV on average (10% of the gap), and by up to 0.67. DD-r²SCAN's missed by 0.13, HISS's by 0.18 and r²SCAN's by 0.28. Differences within a host missed by 0.14 eV, which is 90% of their mean size, though those over 0.2 eV had the right sign in 93% of pairs. The only three in oxides (Ga₂O₃ and ZnO) were all about 0.4 eV too shallow (34 to 71% of their depth). HSE06's gaps of GaN and AlN are 8% too narrow, and the other hybrids' 5 to 16% too wide. Oxides' gaps may be further off.", "relaxation_energies": "Missed. 20 were too large by 0.17 eV on average (53% of the measured mean), as an offset and not a factor, and the other hybrids' were larger still. In GaN about 0.07 eV of that comes from how the measured ones are defined. Changes within a host were good to 28%, and those over 0.1 eV had the right sign in 96% of pairs. Ten phonon energies were 37% too low, largely as they leave out the ions beyond the cell.", "light": "Missed. All 16 energies were too low, by 0.45 eV on average (17%; DD-r²SCAN's missed by 12% and HISS's by 11%) and by up to 1.3 in ZnO, though changes over 0.2 eV within a host all had the right sign. Ten widths in GaN were within 11% on average, but their order was unreliable.", "cross_sections": "Missed badly. 30 of 44 got a value. The 16 that release under three times their relaxation energy were off by a median factor of 10, and by up to 10⁵. The other 14 were off by a median factor of about 6,000, and by up to 10¹⁰ or more, nearly all too low, as were all 7 at attractive centres.", "barriers": "Missed. The cross-sections' own had a value for only 11, which missed by 0.02 eV on average, or as much as their size. Of the 16 classical barriers on the curves, 8 were under 0.1 eV, and the rest were 0.12 to 2.3 eV. So a high barrier or a small cross-section here doesn't show that the real capture is slow."}, "known_error": "A random sample, of 69 levels of 25 defects, was repeated in HSE06 in a cell about twice as large, at one k-point. In gaps over 2 eV the levels moved by 0.3% of the gap on average, the relaxation energies by 1.5% of their mean and the barriers by 5% of theirs. In narrower gaps those were 1.3%, 7% and 27%, the last mostly in a few cases. Cross-sections typically moved under twofold, but at worst by over 10⁵ (in Ge). By the later, fuller set of those repeats, about one in nine distances between the minima, and one in seven Huang–Rhys factors, moved by 10% or more. Searching 26 crossings in all coordinates changed their barriers by about 20% of their mean, and lowered 5 by over 0.1 eV. In a small cell, VASP's HSE06 repeated 172 sums of the two relaxation energies to 0.3% of their mean in the wider gaps, and to 0.5% in the narrower. In one more it ended in another electronic state, and was 55% higher. A barrier that rests on an extended curve is rough. Searching 61 defects again, with three times the random moves, found a lower state at 7 of their 183 stable charges (4%).", "definitions": "Q is the mass-weighted distance along the straight line from the higher charge's minimum (x = 0) to the lower's (x = 1). A charge's relaxation energy is its energy at the other's structure above its own minimum. Its phonon energy is from the cell's curvature along Q about that minimum, and its Huang–Rhys factor counts the phonons in its relaxation. A barrier on the curves is the least classical energy at which the two states meet, with the carrier at its band's edge. Tunnelling or a crossing off the line can make a real activation energy far lower, and a repulsive centre's field adds to it. Marcus's is (released − λ)²/4λ, for the mean relaxation energy λ, where the two are within twofold. A capture is inverted if it releases more than the final charge's relaxation energy. Light's energies are vertical ones, between the level and that band's edge. They're given where they lie in the gap and both charges keep the carrier on the defect, and don't show that it glows. A width is at half height, for a Gaussian. It takes one vibration along the line for all those in the cell, and so is narrower than they would give wherever soft and stiff ones both take part. A cross-section is for direct capture by many phonons alone, into one final structure, and is the coefficient over √(3kT/m), with the density-of-states mass. It leaves out capture through excited or hydrogen-like states, other vibrations, Auger capture and light, so a real one can be far larger. The carrier is taken to be in its band, though many oxides trap holes by themselves. A host's atom between the sites, with an empty site beside it, has sometimes just swung aside by about 1 Å, with its bonds whole. A small v is a vacancy.", "notes_with_values_in_HSE06_unless_they_name_another_method": ["In this host HSE06 traps a hole with no defect, about 0.11 eV from its band's edge. So a defect binds one only by as much as its level is deeper than that.", "Some of these results are doubtful; see the notes after them."], "band_gap_eV": {"HSE06": 5.72, "DD-r²SCAN": 6.58, "HISS": 6.58, "r²SCAN": 4.59}, "level_above_valence_band_eV": {"HSE06": 4.37, "DD-r²SCAN": 4.68, "HISS": 4.57, "r²SCAN": 3.91}, "distance_between_the_minima_u½Å": {"HSE06": 1.61, "DD-r²SCAN": 1.62, "HISS": 1.66, "r²SCAN": 1.5}, "longest_move_of_an_atom_Å": {"HSE06": 0.12, "DD-r²SCAN": 0.12, "HISS": 0.12, "r²SCAN": 0.11}, "part_of_each_relaxation_energy_from_ions_beyond_the_cell_eV": 0.28, "states": [{"charge": -2, "net_spin_μB": 0, "structure_in_HSE06": "One Mg lies on a 7-fold site of Hf, with 7 O at 2.07 to 2.49 Å. One Ti lies on a 7-fold site of Hf, with 7 O at 1.77 to 2.39 Å. Those two atoms are 3.70 Å apart.", "relaxation_energy_eV": {"HSE06": 1.05, "DD-r²SCAN": 1.09, "HISS": 1.16, "r²SCAN": 0.93}, "phonon_energy_meV": {"HSE06": 52, "DD-r²SCAN": 53, "HISS": 54, "r²SCAN": 50}, "Huang_Rhys_factor": {"HSE06": 18.0, "DD-r²SCAN": 19.0, "HISS": 20.0, "r²SCAN": 16.0}}, {"charge": -3, "net_spin_μB": 1, "structure_in_HSE06": "One Mg lies on a 7-fold site of Hf, with 7 O at 2.02 to 2.54 Å. One Ti lies on a 7-fold site of Hf, with 7 O at 1.91 to 2.39 Å. Those two atoms are 3.71 Å apart.", "relaxation_energy_eV": {"HSE06": 1.08, "DD-r²SCAN": 1.12, "HISS": 1.21, "r²SCAN": 0.88}, "phonon_energy_meV": {"HSE06": 50, "DD-r²SCAN": 50, "HISS": 51, "r²SCAN": 48}, "Huang_Rhys_factor": {"HSE06": 19.0, "DD-r²SCAN": 20.0, "HISS": 21.0, "r²SCAN": 16.0}}], "electron_capture": {"reaction": "Mg_Hf–Ti_Hf(-2) + e⁻ → Mg_Hf–Ti_Hf(-3)", "centre": "repulsive", "energy_released_eV": {"HSE06": 1.35, "DD-r²SCAN": 1.9, "HISS": 2.0, "r²SCAN": 0.67}, "barrier_on_the_curves_eV": {"HSE06": 0.02, "r²SCAN": 0.01}, "Marcus's_barrier_eV": {"HSE06": 0.02, "DD-r²SCAN": 0.14, "HISS": 0.14, "r²SCAN": 0.01}, "emitted_light_eV": {"HSE06": 0.27, "DD-r²SCAN": 0.77, "HISS": 0.8}, "its_width_at_0_K_eV": {"DD-r²SCAN": 0.61}, "absorbed_light_that_frees_the_carrier_eV": {"HSE06": 2.4, "DD-r²SCAN": 2.98, "HISS": 3.16, "r²SCAN": 1.6}, "direct_multiphonon_cross_section_at_300_K_cm²": {"HSE06": 2.2e-19, "DD-r²SCAN": 1.8e-20, "HISS": 1.9e-20, "r²SCAN": 1.8e-19}, "its_range_among_the_hybrids_in_decades": 1.1, "in_HSE06": {"coupling_eV_per_u½Å": 0.017, "coupling_taken_at": "Mg_Hf–Ti_Hf(-3)", "Sommerfeld_factor_at_300_K": 0.00016, "coefficient_at_300_K_cm³_per_s": 2e-12, "cross_section_cm²": {"150 K": 1.5e-20, "450 K": 7.4e-19}, "its_activation_energy_near_300_K_eV": 0.09}}, "hole_capture": {"reaction": "Mg_Hf–Ti_Hf(-3) + h⁺ → Mg_Hf–Ti_Hf(-2)", "centre": "attractive", "energy_released_eV": {"HSE06": 4.37, "DD-r²SCAN": 4.68, "HISS": 4.57, "r²SCAN": 3.91}, "barrier_on_the_curves_eV": {"HSE06": "over 2.5", "DD-r²SCAN": "over 2.5", "HISS": "over 2.5", "r²SCAN": "over 2.5"}, "Marcus's_barrier_eV": {"HSE06": "over 2.5", "DD-r²SCAN": "over 2.5", "HISS": 2.43, "r²SCAN": 2.5}, "emitted_light_eV": {"HSE06": 3.32, "DD-r²SCAN": 3.6, "HISS": 3.41, "r²SCAN": 2.99}, "its_width_at_0_K_eV": {"HSE06": 0.57, "DD-r²SCAN": 0.58, "HISS": 0.6, "r²SCAN": 0.54}, "absorbed_light_that_frees_the_carrier_eV": {"HSE06": 5.45, "DD-r²SCAN": 5.81, "HISS": 5.78}, "doubts_on_the_cross_section": "In HSE06 the capture releases over three times its relaxation energy, where one vibration gives far too little, and other routes usually take over. The coupling along the line is very weak, as it is where symmetry forbids it, so other vibrations, or a band just past the edge, may carry the capture. An attractive centre often captures much faster through its hydrogen-like states.", "direct_multiphonon_cross_section_at_300_K_cm²": {"HSE06": "under 1e-24", "DD-r²SCAN": "under 1e-24", "HISS": "under 1e-24", "r²SCAN": "under 1e-24"}, "in_HSE06": {"coupling_eV_per_u½Å": 0.0037, "coupling_taken_at": "Mg_Hf–Ti_Hf(-2)", "Sommerfeld_factor_at_300_K": 45.0}}, "agreement_between_methods": {"the_level_lies": {"in the gap's upper half": "HSE06, DD-r²SCAN, HISS and r²SCAN"}, "the_lower_barrier_on_the_curves_is": {"the electron's": "HSE06, DD-r²SCAN, HISS and r²SCAN"}, "the_electron's_capture_is": {"inverted": "HSE06, DD-r²SCAN and HISS", "not inverted": "r²SCAN"}, "the_hole's_capture_is": {"inverted": "HSE06, DD-r²SCAN, HISS and r²SCAN"}, "range_of_λ_among_the_hybrids_as_percent_of_its_mean": 10}, "atoms_in_HSE06": {"orbital_that_takes_the_carrier": "By Löwdin's projections at x = 0.5 and one k-point, which can make like atoms differ, it has 84% on Ti1 (mostly d), and 1% on the half of the atoms that is furthest from the defect.", "bonds_and_near_distances_that_change_most_Å_from_-2_to_-3": ["O1–Ti1 1.770 → 1.907", "Hf1–O1 2.150 → 2.029", "O2–Ti1 1.926 → 2.026", "O7–Ti1 2.125 → 2.223", "O7–Hf2 2.309 → 2.211", "O1–Mg1 2.111 → 2.021"], "columns": "atom | place at x = 0, in Å from the defect's middle | move to x = 1, in Å | moments at x = 0 and 1, in μB | Bader charges likewise", "nearest_atoms": ["Mg1 | -1.36 1.23 0.25 | 0.05 -0.02 0.00 | 0.00 0.00 | 1.77 1.77", "Ti1 | 1.36 -1.23 -0.25 | 0.05 -0.03 -0.03 | 0.00 0.87 | 2.40 2.07", "O1 | 0.40 0.07 0.46 | 0.01 0.09 0.03 | 0.00 0.01 | -1.25 -1.38", "O2 | -0.18 -2.36 -0.51 | -0.05 -0.06 -0.03 | 0.00 0.01 | -1.31 -1.35", "O3 | 0.75 -0.67 -2.08 | 0.00 0.01 -0.07 | 0.00 0.01 | -1.32 -1.34", "O4 | -0.26 2.79 -0.55 | -0.01 0.03 0.01 | 0.00 0.00 | -1.40 -1.40", "O5 | -0.64 1.94 2.10 | -0.02 0.02 0.03 | 0.00 0.00 | -1.39 -1.39", "O6 | 2.98 -0.22 -1.17 | 0.08 0.04 -0.07 | 0.00 0.01 | -1.39 -1.41", "O7 | 2.09 -2.69 1.12 | 0.02 -0.09 0.08 | 0.00 0.01 | -1.39 -1.41", "O8 | -2.09 -0.18 -1.24 | -0.01 0.00 -0.01 | 0.00 0.00 | -1.44 -1.44", "O9 | -2.54 -0.30 1.42 | -0.01 -0.01 0.00 | 0.00 0.00 | -1.42 -1.42", "O10 | -3.03 2.42 1.21 | -0.01 0.01 0.01 | 0.00 0.00 | -1.44 -1.43", "O11 | 2.66 -0.21 1.43 | 0.04 0.00 0.01 | 0.00 0.01 | -1.39 -1.40", "O12 | 2.58 -2.88 -1.46 | 0.00 0.01 0.01 | 0.00 0.01 | -1.39 -1.40", "Hf1 | 1.03 0.86 2.36 | -0.02 -0.02 -0.05 | 0.00 0.01 | 2.76 2.75", "Hf2 | 1.04 -4.31 2.37 | 0.01 0.00 0.00 | 0.00 0.00 | 2.76 2.76"]}, "curves_in_HSE06": {"columns": "x | Q in u½Å | the cell's energy in eV above its own minimum, of Mg_Hf–Ti_Hf(-2) | of Mg_Hf–Ti_Hf(-3). Brackets mark a point that the curve leaves out, as one charge's electrons are changing their state there or before it, and a dash one that wasn't obtained.", "points": ["-1.62 | -2.62 | 2.623 | –", "-1.22 | -1.97 | 1.419 | –", "-0.82 | -1.33 | 0.617 | (2.425)", "-0.42 | -0.67 | 0.151 | 1.616", "0.00 | 0.00 | 0.000 | 0.795", "0.25 | 0.40 | 0.051 | 0.443", "0.50 | 0.81 | 0.200 | 0.195", "0.75 | 1.21 | 0.440 | 0.048", "1.00 | 1.61 | 0.767 | 0.000", "1.42 | 2.30 | 1.512 | 0.136", "1.89 | 3.05 | 2.595 | 0.596", "2.37 | 3.83 | 3.984 | 1.399", "2.88 | 4.64 | 5.741 | 2.602"]}, "host_crystal": {"primitive_cell_Å": ["5.1136 0.0000 -0.0068", "0.0000 5.1816 0.0000", "-0.8647 0.0000 5.2237"], "supercell_matrix": [[-1, 2, -1], [1, 2, 1], [2, -1, -1]], "nearest_image_Å": 12.4, "means_over_directions_in_r²SCAN": {"optical_permittivity": 4.55, "static_permittivity": 17.6, "mean_longitudinal_optical_phonon_meV": 83}, "masses_of_one_band_and_valley_in_HSE06": {"electron": {"density_of_states": 1.6, "harmonic_mean": 1.3}, "hole": {"density_of_states": 3.1, "harmonic_mean": 2.7}}}, "notes_on_the_results": {"notes_with_values_in_HSE06_unless_they_name_another_method": ["In the search for starts this pair at -3 lay above its separated parts at every Fermi level, so there it isn't bound, and would last only while they can't move."]}, "run_times": ["HSE06 relaxation and search for lower electronic states in our DFT code, 3 runs (144 atoms): 35 to 52 s each on one H100.", "HSE06 in our DFT code: both charges' relaxations, the points of both curves, and the searches for lower electronic states (144 atoms): 259 s on one H100.", "HSE06 relaxation of the perfect supercell, and band edges in the primitive cell, in our DFT code (144 atoms): 19 s on one H200.", "HSE06 electron–phonon couplings with the band edges in our DFT code (144 atoms): 180 s on one H100.", "DD-r²SCAN in our DFT code: both charges' relaxations, the points of both curves, and the searches for lower electronic states (144 atoms): 356 s on one H100.", "DD-r²SCAN relaxation of the perfect supercell, and band edges in the primitive cell, in our DFT code (144 atoms): 17 s on one H200.", "HISS in our DFT code: both charges' relaxations, the points of both curves, and the searches for lower electronic states (144 atoms): 343 s on one H100.", "HISS relaxation of the perfect supercell, and band edges in the primitive cell, in our DFT code (144 atoms): 49 s on one H200.", "r²SCAN in our DFT code: both charges' relaxations, the points of both curves, and the searches for lower electronic states (144 atoms): 1,372 s on 32 vCPUs (AMD EPYC 9755).", "r²SCAN relaxation of the perfect supercell, and band edges in the primitive cell, in our DFT code (144 atoms): 20 s on 32 vCPUs (AMD EPYC)."]}